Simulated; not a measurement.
{"material": "amorphous SiO₂/largely crystalline HfO₂ with an oxide layer of 75% Ca and 25% Sc", "family": "dipole layers between amorphous silica and largely crystalline hafnia", "design": {"dopant": "Ca", "codopant": "Sc", "share": 25}, "added_cations_1e14_per_cm2": {"Ca": 5.44, "Sc": 1.81}, "method": "Learned potentials made this structure. NEP89 quenched the two films, and PET-MAD relaxed them, and then, with every mass set to 25 u, melted the middle of the stack at 5000 K, held it at 3200 K for 4.5 ps, cooled it to 1400 K in 9 ps and then to 100 K, and relaxed it. r²SCAN at 500 eV (PAW, Γ point, dipole correction) then relaxed it for up to 12 steps, towards 0.12 eV/Å. Atoms tagged 0 stayed where the potentials put them, and those tagged 2 moved as one body. The undoped stacks' and crystalline oxides' values were calculated beforehand in the DFT code, with the same PAW files. A threshold shift is the vacuum step of a blank, which is the same stack with a layer of HfO₂, less this stack's.", "check_against_measurements": "This method missed its check: for six elements, differences between mean shifts were 0.32 V off, where 0.25 was allowed and predicting no change gives 0.44. That supports a large change's direction, and not its size. The other quantities are unchecked. No measured shift was compared for Ca. Measured with Sc alone, in other stacks: −0.05 V for a whole film of its oxide, with fixed charge taken out (Adachi et al., ECS Transactions 11(4), 157, 2007).", "limits": "There is no silicon channel, gate metal or fixed charge, and the layer was put at the interface by hand. The potentials have no explicit long-range electrostatics. PET-MAD's energies favour large dipoles more than r²SCAN's do, so it probably exaggerates differences between layers. The slab's free faces can set its gap. The melt's height is fixed by an assumed volume for each oxide, which the added thickness mostly repeats.", "note": "This is one small glass. Its step scatters from glass to glass by 0.6 to 1.2 V, depending on the layer, so only the mean of many is a prediction. A state's shares are as the DFT code divides it among the atoms, and another division would give other shares.", "zero_of_the_shifts": "The blank only adds HfO₂ to HfO₂, which should shift nothing, yet its vacuum step lies 0.26 ± 0.05 V from that of the stack with no layer, for an unknown cause. So the zero of these shifts is unsure by about that much, and those from the blank were mostly more negative than the measured ones.", "threshold_shift_of_all_cells_V": {"mean": -0.64, "standard_error": 0.078, "cells": 128, "mean_from_the_stack_with_no_layer": -0.376}, "r2SCAN": {"vacuum_step_hafnia_less_silica_eV": -0.319, "slab_gap_eV": 4.248, "highest_filled_state_shares": {"O": 0.95, "Si": 0.0, "Hf": 0.04, "Ca": 0.0, "Sc": 0.0}, "lowest_empty_state_shares": {"O": 0.66, "Si": 0.28, "Hf": 0.02, "Ca": 0.03, "Sc": 0.0}, "threshold_shift_V": -1.181, "largest_force_left_eV_per_angstrom": 0.078, "dopants": {"Ca": {"effective_coordination_number": 5.1, "oxygen_bond_angstrom": 2.355, "share_of_its_oxygens_on_Si": 0.71, "share_of_its_oxygens_on_Hf": 0.43}, "Sc": {"effective_coordination_number": 5.66, "oxygen_bond_angstrom": 2.147, "share_of_its_oxygens_on_Si": 0.4, "share_of_its_oxygens_on_Hf": 0.8}}, "Si_O_Si_bridges": 40, "oxygens_on_one_Si": 15, "O_O_bonds": 0}, "structure_from_the_learned_potentials": {"cell_angstrom": [10.5, 10.5, 28.0], "elements": "O Si O O O O Si O O O Si O O O Si O O Si O Si O Si O O O Si O Si Si O Si Si O O O O Si O O O O O Si O O O O O Si Si Si Si O O O O O O O O Si O O Si Si Si O O Si O Si O O Hf O Hf Hf Hf Hf O Hf O Hf Hf O O Hf O Hf O Hf O Hf O O Hf O O O Hf O Hf O O O O O O O O O O Hf O O O O O O O O O O O Hf Hf Hf O Hf O O Hf O O O O Hf O Hf O Hf O O O O Ca O O Sc Ca O O Ca O Ca Ca O O Ca O Sc", "tags": "01010000100110100100010101110100001000111101111011010101101111101001001111221122122112121211222211111221222112212122211112221221111212111222212111111111111111111", "positions_angstrom": [[2.121, 7.28, 5.009], [6.758, 9.379, 9.461], [10.264, 1.556, 7.744], [1.612, 1.254, 12.041], [2.691, 8.242, 7.499], [8.355, 8.876, 6.564], [4.831, 10.38, 5.893], [0.05, 10.174, 5.783], [4.805, 1.992, 11.339], [6.27, 8.581, 8.132], [0.687, 0.964, 6.52], [0.505, 8.02, 12.398], [1.423, 2.451, 9.67], [10.127, 7.461, 5.38], [0.362, 7.095, 11.012], [0.096, 8.623, 7.796], [5.405, 4.219, 6.159], [6.012, 4.883, 9.729], [1.073, 3.748, 7.349], [0.381, 2.865, 8.503], [3.674, 9.359, 5.314], [8.515, 3.376, 10.215], [3.021, 3.514, 5.486], [6.851, 8.442, 10.748], [0.8, 4.905, 5.025], [4.725, 3.49, 12.119], [6.064, 3.538, 13.015], [3.802, 10.214, 13.686], [0.868, 6.426, 5.593], [4.864, 4.497, 10.792], [1.425, 3.586, 5.774], [3.498, 0.993, 8.116], [4.831, 1.484, 5.419], [4.603, 10.494, 7.485], [8.251, 9.983, 9.277], [6.742, 6.724, 6.402], [9.913, 8.779, 6.334], [4.023, 2.496, 7.718], [3.139, 0.612, 9.76], [0.273, 0.077, 10.087], [8.854, 10.292, 11.958], [7.648, 7.031, 12.687], [6.857, 8.356, 6.646], [3.311, 3.676, 12.858], [0.88, 5.786, 11.909], [9.723, 3.768, 9.174], [7.028, 5.977, 10.306], [1.055, 6.288, 7.212], [0.642, 6.648, 13.41], [7.756, 7.144, 11.119], [1.317, 7.613, 8.102], [9.157, 8.174, 16.039], [0.813, 2.128, 5.371], [9.311, 7.162, 10.554], [2.126, 0.716, 7.263], [4.103, 9.987, 12.056], [4.333, 1.184, 14.09], [6.137, 9.443, 5.65], [8.628, 1.752, 10.357], [1.312, 7.349, 9.713], [4.515, 0.518, 10.903], [8.766, 3.903, 11.699], [9.556, 1.87, 17.178], [5.452, 5.758, 6.772], [9.134, 0.212, 10.446], [3.242, 7.932, 5.981], [4.287, 6.706, 6.166], [5.663, 0.006, 9.911], [4.372, 2.923, 6.174], [5.309, 5.519, 8.379], [1.5, 1.055, 10.5], [1.795, 6.824, 14.542], [8.173, 4.524, 19.125], [8.152, 5.605, 17.19], [2.741, 3.36, 20.97], [4.492, 4.774, 21.456], [6.158, 3.154, 18.781], [9.764, 3.229, 18.861], [4.491, 10.021, 21.469], [6.246, 5.886, 21.175], [5.53, 0.542, 15.783], [9.74, 3.356, 20.974], [0.991, 4.771, 21.456], [2.51, 8.068, 18.88], [6.476, 1.875, 17.131], [2.741, 0.634, 21.173], [9.791, 8.294, 18.901], [4.49, 8.647, 22.941], [8.004, 0.61, 17.752], [7.987, 3.398, 22.928], [3.085, 0.542, 18.281], [6.355, 9.76, 17.242], [9.742, 2.105, 22.558], [2.74, 8.608, 20.986], [4.488, 3.402, 22.926], [0.992, 10.019, 21.469], [1.096, 3.793, 15.142], [4.634, 6.747, 15.665], [7.96, 2.015, 19.194], [2.752, 3.505, 18.87], [2.482, 6.752, 17.21], [7.993, 4.772, 21.459], [0.991, 6.206, 22.986], [6.249, 4.794, 17.416], [4.492, 0.963, 22.986], [6.238, 3.361, 20.972], [6.239, 8.609, 20.986], [0.964, 4.339, 19.396], [7.901, 7.284, 18.645], [0.992, 0.961, 22.987], [0.994, 3.4, 22.926], [8.16, 4.27, 15.569], [2.742, 7.352, 22.565], [4.507, 4.617, 19.331], [7.997, 6.205, 22.989], [9.741, 0.628, 21.178], [6.243, 0.634, 21.175], [0.81, 7.125, 19.234], [3.082, 4.276, 16.999], [9.232, 9.406, 17.172], [1.107, 9.67, 19.283], [9.743, 5.884, 21.171], [9.74, 8.605, 20.984], [4.491, 6.207, 22.985], [6.221, 8.556, 18.866], [7.99, 10.019, 21.471], [6.242, 2.109, 22.556], [2.377, 9.653, 14.148], [9.761, 3.088, 15.571], [4.368, 2.111, 18.964], [2.808, 9.265, 17.249], [2.742, 2.11, 22.555], [7.983, 9.811, 19.373], [2.74, 5.886, 21.17], [7.14, 0.501, 14.672], [9.48, 8.803, 14.631], [4.435, 5.796, 17.316], [7.992, 0.96, 22.991], [9.743, 7.352, 22.565], [0.992, 8.647, 22.941], [6.243, 7.355, 22.567], [1.626, 1.905, 18.507], [7.987, 8.646, 22.942], [7.763, 7.292, 15.928], [9.768, 2.08, 13.891], [7.795, 5.02, 13.484], [7.059, 3.637, 9.489], [4.828, 9.296, 14.642], [3.163, 8.093, 15.548], [0.202, 10.242, 13.415], [10.009, 4.518, 17.26], [10.03, 5.783, 14.154], [3.24, 2.96, 15.058], [4.429, 9.818, 19.373], [7.17, 8.738, 14.012], [7.74, 1.765, 12.886], [3.746, 1.216, 16.575], [4.641, 7.311, 18.669], [0.91, 3.508, 12.663], [10.074, 7.082, 16.873], [1.071, 5.628, 16.221]]}, "structure_after_r2SCAN": {"cell_angstrom": [10.5, 10.5, 28.0], "elements": "O Si O O O O Si O O O Si O O O Si O O Si O Si O Si O O O Si O Si Si O Si Si O O O O Si O O O O O Si O O O O O Si Si Si Si O O O O O O O O Si O O Si Si Si O O Si O Si O O Hf O Hf Hf Hf Hf O Hf O Hf Hf O O Hf O Hf O Hf O Hf O O Hf O O O Hf O Hf O O O O O O O O O O Hf O O O O O O O O O O O Hf Hf Hf O Hf O O Hf O O O O Hf O Hf O Hf O O O O Ca O O Sc Ca O O Ca O Ca Ca O O Ca O Sc", "tags": "01010000100110100100010101110100001000111101111011010101101111101001001111221122122112121211222211111221222112212122211112221221111212111222212111111111111111111", "positions_angstrom": [[2.121, 7.28, 5.009], [6.829, 9.381, 9.436], [10.264, 1.556, 7.744], [1.796, 1.221, 11.995], [2.691, 8.242, 7.499], [8.355, 8.876, 6.564], [4.831, 10.38, 5.893], [0.05, 10.174, 5.783], [4.89, 2.051, 11.209], [6.27, 8.581, 8.132], [0.687, 0.964, 6.52], [0.7, 7.982, 12.34], [1.445, 2.441, 9.654], [10.127, 7.461, 5.38], [0.47, 7.068, 10.978], [0.096, 8.623, 7.796], [5.405, 4.219, 6.159], [6.116, 4.907, 9.679], [1.073, 3.748, 7.349], [0.381, 2.865, 8.503], [3.674, 9.359, 5.314], [8.532, 3.359, 10.201], [3.021, 3.514, 5.486], [6.944, 8.434, 10.716], [0.8, 4.905, 5.025], [4.887, 3.496, 12.079], [6.182, 3.477, 13.027], [4.062, 10.148, 13.591], [0.868, 6.426, 5.593], [5.05, 4.596, 10.842], [1.425, 3.586, 5.774], [3.498, 0.993, 8.116], [4.831, 1.484, 5.419], [4.603, 10.494, 7.485], [8.327, 9.979, 9.243], [6.742, 6.724, 6.402], [9.913, 8.779, 6.334], [4.023, 2.496, 7.718], [3.198, 0.613, 9.734], [0.353, 0.061, 10.076], [8.951, 10.233, 11.934], [7.752, 6.951, 12.575], [6.857, 8.356, 6.646], [3.465, 3.663, 12.793], [0.972, 5.736, 11.831], [9.738, 3.778, 9.169], [7.211, 6.012, 10.069], [1.055, 6.288, 7.212], [0.829, 6.608, 13.35], [7.869, 7.122, 11.016], [1.317, 7.613, 8.102], [9.481, 8.04, 15.89], [0.813, 2.128, 5.371], [9.435, 7.202, 10.5], [2.126, 0.716, 7.263], [4.269, 9.975, 11.949], [4.641, 1.105, 13.965], [6.137, 9.443, 5.65], [8.722, 1.737, 10.367], [1.414, 7.346, 9.69], [4.63, 0.554, 10.839], [8.723, 3.916, 11.674], [9.916, 1.742, 16.975], [5.452, 5.758, 6.772], [9.21, 0.186, 10.428], [3.242, 7.932, 5.981], [4.287, 6.706, 6.166], [5.772, 0.049, 9.844], [4.372, 2.923, 6.174], [5.309, 5.519, 8.379], [1.582, 1.04, 10.468], [2.058, 6.736, 14.4], [8.565, 4.412, 18.965], [8.509, 5.474, 17.089], [3.136, 3.261, 20.78], [4.886, 4.675, 21.266], [6.507, 3.044, 18.627], [10.194, 3.084, 18.685], [4.886, 9.922, 21.279], [6.64, 5.787, 20.985], [5.809, 0.445, 15.701], [10.135, 3.257, 20.784], [1.386, 4.672, 21.266], [2.935, 7.966, 18.703], [6.772, 1.762, 17.011], [3.136, 0.535, 20.983], [10.164, 8.196, 18.717], [4.885, 8.548, 22.751], [8.352, 0.513, 17.554], [8.382, 3.3, 22.738], [3.354, 0.433, 18.173], [6.706, 9.634, 17.06], [10.137, 2.006, 22.368], [3.135, 8.509, 20.796], [4.882, 3.303, 22.736], [1.387, 9.921, 21.279], [1.406, 3.718, 14.981], [4.974, 6.62, 15.444], [8.354, 1.912, 18.999], [3.117, 3.417, 18.693], [2.859, 6.651, 17.039], [8.388, 4.673, 21.269], [1.386, 6.107, 22.796], [6.608, 4.687, 17.271], [4.886, 0.864, 22.796], [6.633, 3.263, 20.782], [6.634, 8.51, 20.796], [1.348, 4.284, 19.203], [8.282, 7.178, 18.489], [1.387, 0.863, 22.797], [1.389, 3.301, 22.736], [8.444, 4.109, 15.47], [3.136, 7.254, 22.375], [4.871, 4.512, 19.141], [8.392, 6.107, 22.799], [10.136, 0.53, 20.988], [6.638, 0.535, 20.985], [1.209, 7.079, 19.06], [3.432, 4.185, 16.816], [9.571, 9.3, 16.984], [1.566, 9.634, 19.076], [10.137, 5.785, 20.981], [10.134, 8.506, 20.794], [4.886, 6.108, 22.795], [6.599, 8.452, 18.691], [8.385, 9.92, 21.281], [6.636, 2.011, 22.366], [2.639, 9.596, 14.063], [10.075, 3.005, 15.414], [4.686, 1.997, 18.811], [3.214, 9.161, 17.073], [3.137, 2.011, 22.365], [8.36, 9.716, 19.178], [3.135, 5.787, 20.98], [7.45, 0.458, 14.624], [9.786, 8.675, 14.478], [4.802, 5.692, 17.112], [8.386, 0.862, 22.801], [10.138, 7.253, 22.375], [1.386, 8.548, 22.751], [6.638, 7.256, 22.377], [1.899, 1.86, 18.354], [8.381, 8.547, 22.752], [8.097, 7.152, 15.784], [10.049, 2.022, 13.726], [7.87, 5.02, 13.528], [7.089, 3.602, 9.439], [5.115, 9.209, 14.483], [3.484, 7.98, 15.377], [0.44, 10.211, 13.334], [10.366, 4.407, 17.093], [10.243, 5.739, 14.123], [3.532, 2.862, 14.948], [4.788, 9.705, 19.182], [7.495, 8.73, 13.875], [7.943, 1.778, 12.869], [4.018, 1.128, 16.452], [5.038, 7.199, 18.464], [1.184, 3.483, 12.602], [10.433, 6.993, 16.736], [1.416, 5.523, 16.096]]}, "run_times": ["melt and quench of 2 cells with the learned potential PET-MAD, 64 runs (161 atoms): 2,062 to 7,058 s each on 4 vCPUs (AMD EPYC, Intel Xeon).", "r²SCAN relaxation, 128 runs (161 atoms): 92 to 856 s each on 16 vCPUs (AMD EPYC, Intel Xeon).", "HSE06 single point, 4 runs (161 atoms): 427 to 442 s each on 16 vCPUs (AMD EPYC)."]}